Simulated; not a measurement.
{"formula": "Ni4PdPt5", "space_group": "Pmmm", "property": "magnetocrystalline anisotropy and orbital moments", "method": {"name": "r²SCAN with spin–orbit coupling, in the projected form, by second variation, summed by tetrahedra", "program": "dft", "known_error": "On 20 ferromagnetic metals in our tests, given their measured structures and orders, it had the measured easy direction for 16 and the anisotropy constant within a factor of two for 10, but another order can reverse its sign. r²SCAN has no unique form for spins that can tilt. On 60 random magnets with small cells, in the DFT code but with smearing, older PAW data and coarser k-meshes, the spin–orbit part in its multicollinear form, which we trust less, differed from the projected form's by a median of 21%, and had the other sign for 6. In the projected form, second variation came within 10% of self-consistent runs for 56 of the 58 of those that had both."}, "notes": ["The anisotropy field is 2K/M, the magnetic hardness is √(K/μ₀M²), and the bound on the energy product is for a coercivity as large as that field.", "With so heavy an element, second variation can be a third off a self-consistent result.", "The anisotropy is for 0 K, and includes the dipolar energy. We haven't tested the orbital moments against measurements.", "An element's sites are numbered as they come in the structure.", "The remaining notes are on the crystal's structure and ground state.", "r²SCAN can give a metal moments that are too large, or that the real one lacks, and can choose the wrong order."], "structure": {"cell": {"a": 2.718, "b": 3.617, "c": 13.801}, "sites": [["Ni", "2q", 0, 0, 0.2069], ["Ni", "2q", 0, 0, 0.4028], ["Pd", "1a", 0, 0, 0], ["Pt", "1h", 0.5, 0.5, 0.5], ["Pt", "2t", 0.5, 0.5, 0.1113], ["Pt", "2t", 0.5, 0.5, 0.3057]], "relaxed_in": "r²SCAN", "starting_structure": "a calculated one from the Alexandria database"}, "values": {"anisotropy_constant_MJ_per_m3": 3.26, "anisotropy_energy_meV_per_magnetic_atom": 0.69, "easy_axis": "b", "hard_axis": "c", "direction_is_clear_of_the_k_point_error": true, "anisotropy_field_T": 16, "magnetic_hardness_parameter": 4.01, "bound_on_the_energy_product_kJ_per_m3": 51, "spin_magnetisation_T": 0.51, "orbital_moments_μB": {"spins along b": {"Ni1": 0.039, "Ni2": 0.048, "Pd": 0.009, "Pt1": 0.088, "Pt2": 0.094, "Pt3": 0.087}, "spins along a": {"Ni1": 0.008, "Ni2": 0.016, "Pd": -0.018, "Pt1": 0.115, "Pt2": 0.133, "Pt3": 0.11}}}, "ground_state": {"method": "r²SCAN", "program": "dft", "energy_above_hull_meV_per_atom": 21, "magnetic_order": "ferromagnetic"}, "notes_on_the_results": {"notes": ["Spin–orbit coupling is added to the collinear state by second variation. In r²SCAN the spin moments within atomic spheres are Ni1 1.03, Ni2 0.99, Pd 0.24, Pt1 0.40, Pt2 0.38, Pt3 0.40 μB. The magnetic atoms are taken to be those of Ni1 and Ni2.", "The easiest direction is b. Spins along a cost 0.69 meV per magnetic atom more, and along c, the hardest, 0.79. The barrier between the first two is K = 3.26 MJ/m³, to within about 0.14 from the k-points and how they are summed.", "In meV per magnetic atom, the energy along a less that along b is made of +0.70 from spin–orbit coupling in second variation with smearing, −0.01 from removing the smearing and +0.00 from the dipolar fields between the atoms (without a sample's shape). Half the change in each element's spin–orbit energy is Ni +0.50, Pd +0.04, Pt +0.13. That splits what two elements cause together equally between them, and would add up to the first part if second order were exact.", "Orbital moments are means over a site's atoms, projected on orthogonalised (Löwdin) atomic orbitals, in second variation, and positive where parallel to the atom's spin.", "The dipolar part is summed over the spin density of the run without spin–orbit coupling. It leaves out each atom's field on itself, taking an atom to be all the points that lie nearest to it.", "In its projected form, r²SCAN sees the spin density only along the direction that is being tested, so a tilt of the spins away from that direction has no exchange field.", "By the DFT code's own check, the state without spin–orbit coupling may be unstable. No lower one was sought, and it could have another anisotropy.", "The finest k-mesh has 7,560 points. The directions' energies are summed on it by tetrahedra, which have no smearing but converge more slowly with the k-mesh. The density, the spin and orbital moments and the elements' shares have a Gaussian smearing of 0.1 eV. The PAW data and the cutoff, of 627 eV, are the defaults of the DFT code."]}, "run_times": {"this_property": ["r²SCAN single point (10 atoms, 280 k-points, spin-polarised): 32 s on 8 vCPUs (Intel Xeon).", "NumPy and SciPy, dipolar sum over the spin density: 4 s on 8 vCPUs (Intel Xeon).", "r²SCAN single point with force-theorem magnetic anisotropy, continued from the converged state, 2 runs (10 atoms, 280 k-points, spin-polarised): 3.5 min (2,240-point k-mesh for the non-self-consistent bands) and 5.9 min (7,560-point k-mesh for the non-self-consistent bands) on 8 vCPUs (Intel Xeon).", "Together these used 80 vCPU-minutes."]}}